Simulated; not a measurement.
{"formula": "Pd3Au2In2", "space_group": "C2/m", "property": "optical response and colour of a metal", "method": {"name": "r²SCAN", "program": "dft", "known_error": "In our tests on 21 metals, its reflectance near 633 nm missed the measured one by 4 percentage points in the median, but by 19 to 28 in copper, TiN and AuAl₂, and in an earlier test by 38 in VN."}, "notes": ["The spectrum is that of independent particles, without local fields or spin–orbit coupling. The free electrons' damping isn't calculated, but taken as 0.1 eV. The transitions between bands are smeared by 0.1 eV, and their lifetimes, which would smooth peaks and dips, are left out.", "A reflectance is a flat surface's at normal incidence, and the colour is that of its mirror reflection in daylight. They and ε are means over polarisations. The film is free-standing and has that mean ε, and the sunlight is AM1.5G. The sphere is far smaller than the wavelength, and a value for a range is a mean over photon energy.", "r²SCAN puts the filled d bands of Au too high, so any transitions from them begin too low, in a true metal by some tenths of an eV.", "The lowest plasmon is taken as the first energy at which ε₁ rises through zero with an ε₂ under 2, or under 5 if that zero is sharp."], "structure": {"cell": {"a": 9.058, "b": 4.083, "c": 6.617, "beta": 100.39}, "sites": [["Pd", "2a", 0, 0, 0], ["Pd", "4i", 0.135, 0, 0.4285], ["Au", "4i", 0.4168, 0, 0.2786], ["In", "4i", 0.2966, 0, 0.826]], "relaxed_in": "r²SCAN", "starting_structure": "a calculated one from the Alexandria database"}, "values": {"unscreened_plasma_energy_of_free_electrons_eV": 6.89, "least_unscreened_plasma_energy_over_polarisations_eV": 6.27, "polarisation_of_plasmon_and_onset": "in the direction in which the crystal conducts best", "lowest_plasmon_eV": null, "interband_onset_eV": null, "reflectance_percent": {"450 nm": 48, "550 nm": 53, "633 nm": 61, "650 nm": 63}, "permittivity_at_633_nm": {"ε1": -7.4, "ε2": 11}, "interband_ε2": {"0.5 eV": 48, "0.75 eV": 16, "1 eV": 15, "1.25 eV": 16, "1.5 eV": 12, "2 eV": 10, "3 eV": 9.8, "5 eV": 6.1}, "plasmonic_quality_−ε1/ε2_at_633_nm": 0.66, "colour_CIELAB": {"L*": 78, "a*": 5, "b*": 6, "C*": 7}, "sunlight_absorbed_by_an_opaque_piece_percent": 32, "daylight_through_a_10_nm_film_percent": 37, "width_of_hyperbolic_range_eV": 0.0, "absorption_of_a_small_sphere_in_water_um2_per_um3": {"400 to 700 nm": 24, "700 to 1350 nm": 4.8}, "mean_interband_ε2_from_800_to_2500_nm": 18}, "ground_state": {"method": "r²SCAN", "program": "dft", "energy_above_hull_meV_per_atom": 74, "magnetic_order": "none"}, "notes_on_the_results": {"notes": ["The free electrons' plasma energy is 6.89 eV (7.3 nearly perpendicular to the bc plane, 7.1 along b and 6.3 at 5° from c). The plasmon is given for light polarised in the direction in which the crystal conducts best. That polarisation's ε₁ first rises through zero at 9.00 eV, but with an ε₂ of 2.5 that is too damped to count as a plasmon. With such a loss a zero counts only if its width is under a fifth of its energy, and this one's width is 7.56 eV. That polarisation has no plasmon up to 24 eV.", "For light polarised in the direction in which the crystal conducts best, the ε₂ of the transitions between bands is already over 1 at 0.3 eV, the lowest energy that is looked at, so no onset is given.", "The absorption of a small sphere of it in water has no strong, clear peak between 0.5 and 5 eV, but rises to 73 μm² per μm³ by 5 eV. The sphere's plasmon needs ε₁ near −3.5 and a small ε₂."]}, "run_times": {"this_property": ["r²SCAN single point with independent-particle optics (7 atoms, 576 k-points, 113 bands, k·p interpolation between the k-points): 91 s on 4 vCPUs (AMD EPYC)."]}}